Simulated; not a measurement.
{"formula": "PtAlO2", "space_group": "P6_3/mmc", "property": "plasma frequency and Fermi velocity", "method": {"name": "r²SCAN", "program": "The DFT code and BoltzTraP2 26.3.1", "known_error": "In our tests on 28 metals, its plasma frequencies missed the measured ones by 13% in the median and were mostly too high, most of all in the magnets Fe and FeSn, at 1.7 and 2.6 times the measured."}, "notes": ["BoltzTraP2 interpolated the bands from 510 irreducible k-points. The sums over the Fermi surface are at 300 K, without spin–orbit coupling. The plasma frequency is Drude's, unscreened. All electrons are taken to have one mean free path λ, which isn't calculated. Correlations that make electrons heavier are left out."], "structure": {"cell": {"a": 2.825, "c": 12.004}, "sites": [["Pt", "2c", "1/3", "2/3", 0.25], ["Al", "2a", 0, 0, 0], ["O", "4f", "1/3", "2/3", 0.0799]], "relaxed_in": "r²SCAN", "starting_structure": "a calculated one from the Alexandria database"}, "values": {"plasma_frequency_eV": 4.89, "rms_fermi_velocity_1e5_m_per_s": 8.47, "resistivity_times_mean_free_path_1e-16_ohm_m2": 19.6, "lowest_plasma_frequency_eV": 0.5, "highest_plasma_frequency_eV": 5.98, "resistivity_times_mean_free_path_along_best_axis_1e-16_ohm_m2": 13.1, "resistivity_times_mean_free_path_along_worst_axis_1e-16_ohm_m2": null}, "ground_state": {"method": "r²SCAN", "program": "dft", "energy_above_hull_meV_per_atom": 0, "magnetic_order": "none"}, "notes_on_the_results": {"notes": ["The plasma frequency is 5.98 eV in the ab plane and 0.50 along c, with a root mean square of 4.89. On their own k-mesh, these sums have 0.13 states per eV and atom at the Fermi level.", "The resistivity times λ is 13.1 × 10⁻¹⁶ Ω m² in the ab plane and 2000 along c, with a harmonic mean of 19.6. A product of over 999 isn't given as a value, since it is only rough, and the k-mesh's noise can make it far too low."]}, "run_times": {"this_property": ["r²SCAN single point with band energies, 2 runs (8 atoms, 784 k-points): 8 s (bands at 90 k-points) and 9 s (bands at 224 k-points) on 4 vCPUs (AMD EPYC).", "r²SCAN single point with band energies, 3 runs (8 atoms, 784 k-points): from 6 s (bands at 510 k-points) to 9 s (bands at 320 k-points) on 16 vCPUs (AMD EPYC), summing to 23 s.", "BoltzTraP2, band interpolation and Boltzmann transport, 3 runs (8 atoms, 4 bands): from 9 s (90 irreducible k-points) to 10 s (510 irreducible k-points) on 4 vCPUs (AMD EPYC), summing to 28 s.", "Together these used 9.1 vCPU-minutes."]}}